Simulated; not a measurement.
{"formula": "MnCu12Ga3", "space_group": "P4/mmm", "property": "altermagnetism and spin splitting", "method": {"name": "r²SCAN", "program": "dft", "known_error": "Its classing of a given order agreed with a second analysis for all 137 antiferromagnets in our tests, so it is as sure as the calculated order and structure."}, "notes": ["The remaining notes are on the crystal's structure and ground state.", "r²SCAN can give a metal moments that are too large, or that the real one lacks, and can choose the wrong order."], "values": {"is_altermagnet": false, "largest_spin_moment_within_a_sphere_μB": 3.94}, "structure": {"cell": {"a": 3.671, "c": 14.485}, "sites": [["Mn", "1a", 0, 0, 0], ["Cu", "1c", 0.5, 0.5, 0], ["Cu", "1d", 0.5, 0.5, 0.5], ["Cu", "2h", 0.5, 0.5, 0.2524], ["Cu", "4i", 0, 0.5, 0.1266], ["Cu", "4i", 0, 0.5, 0.3755], ["Ga", "1b", 0, 0, 0.5], ["Ga", "2g", 0, 0, 0.2501]], "relaxed_in": "r²SCAN", "starting_structure": "a calculated one from the Alexandria database"}, "ground_state": {"method": "r²SCAN", "program": "dft", "energy_above_hull_meV_per_atom": 29, "magnetic_order": "antiferromagnetic"}, "notes_on_the_results": {"notes": ["In the calculated order, spins are parallel out to 13.24 Å, and opposed in all of the Mn–Mn pairs at 14.49 Å and in none at 14.69 Å. The real crystal's pattern can be another.", "It isn't an altermagnet, since a translation takes one spin's atoms to the other's, which makes the two spins' bands the same at every k-point. None of the orders that were searched is one."]}}